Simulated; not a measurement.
{"formula": "NbSeCl3", "space_group": "P2/c", "property": "dielectric response", "method": {"name": "r²SCAN perturbation theory for the field, and r²SCAN+rVV10 finite displacements for the vibrations, at 0 K", "program": "dft", "known_error": "In our tests against measurements, in r²SCAN, electronic permittivities under 5, in transition metals' compounds, were typically 10% off (4 crystals), and static ones under 20 were 4% off (85, mostly measured at room temperature)."}, "notes": ["In our tests on crystals that have gaps under 1.5 eV and no Pb or Bi, the electronic permittivity was up to 40% off.", "The indices and the reflectance, at normal incidence, hold well below the gap and above the vibrations, and the polarisability is by Clausius and Mossotti's relation. A single permittivity is a mean over directions, and the single index and the reflectance follow from the mean electronic permittivity. The principal indices are listed lowest first, and the birefringence is their spread.", "Tensors have x along a and y in the plane of a and b, and a Born tensor is that of the atom at its site's listed position, with a row for each direction of the field. An element's sites are numbered in the structure's order.", "The listed frequencies are harmonic, at Γ and transverse, with each degenerate set given once. Stability away from Γ wasn't calculated."], "caution": "Some of these results are doubtful; see the notes after them.", "structure": {"cell": {"a": 6.255, "b": 6.715, "c": 11.932, "beta": 98.67}, "sites": [["Nb", "4g", 0.0732, 0.145, 0.1459], ["Se", "4g", 0.1719, 0.429, 0.3016], ["Cl", "4g", 0.1563, 0.1793, 0.5446], ["Cl", "4g", 0.2508, 0.0507, 0.8046], ["Cl", "4g", 0.3612, 0.2905, 0.0673]], "relaxed_in": "r²SCAN+rVV10", "starting_structure": "a measured one from the Crystallography Open Database"}, "values": {"static_permittivity": 6.65, "electronic_permittivity": 4.7, "ionic_permittivity": 1.94, "refractive_index": 2.17, "principal_refractive_indices": [2.003, 2.099, 2.385], "birefringence": 0.382, "reflectance_below_the_gap": 0.136, "electronic_polarisability_Å3_per_formula_unit": 16.3, "static_permittivity_tensor": [[7.24, 0, -0.92], [0, 4.6, 0], [-0.92, 0, 8.1]], "electronic_permittivity_tensor": [[4.68, 0, -0.53], [0, 4.01, 0], [-0.53, 0, 5.41]], "born_charges_e": [{"site": "Nb", "mean": 2.93, "tensor": [[2.75, 0.23, -0.92], [0.22, 2.06, 0.18], [-0.86, 0.26, 3.99]]}, {"site": "Se", "mean": 0.15, "tensor": [[0.62, -0.05, 0.45], [-0.48, -0.04, -0.22], [0.23, -0.15, -0.14]]}, {"site": "Cl1", "mean": -1.1, "tensor": [[-0.34, -0.18, 0.04], [-0.14, -0.8, 0.5], [-0.17, 0.85, -2.16]]}, {"site": "Cl2", "mean": -0.76, "tensor": [[-0.81, -0.46, -0.08], [-0.39, -0.66, -0.25], [0.13, -0.09, -0.8]]}, {"site": "Cl3", "mean": -1.23, "tensor": [[-2.23, -0.71, 0.51], [-0.44, -0.56, 0.3], [0.67, 0.41, -0.9]]}], "infrared_active_frequencies_cm-1": [55, 63, 68, 99, 108, 122, 135, 154, 155, 171, 173, 190, 191, 196, 202, 209, 217, 236, 261, 266, 288, 308, 321, 327, 340, 355, 375], "permittivity_that_each_adds": [0.0, 0.39, 0.0, 0.03, 0.1, 0.02, 0.0, 0.0, 0.05, 0.0, 0.24, 0.0, 0.02, 0.0, 0.09, 0.01, 0.18, 0.0, 0.06, 0.02, 0.17, 0.03, 0.0, 0.27, 0.16, 0.05, 0.01], "other_optical_frequencies_cm-1": [37, 59, 71, 80, 82, 88, 99, 122, 129, 133, 154, 156, 163, 170, 188, 198, 203, 215, 223, 238, 243, 247, 263, 281, 306, 324, 333, 341, 346, 365], "highest_polar_longitudinal_frequency_cm-1": 379}, "ground_state": {"method": "r²SCAN+rVV10", "program": "dft", "energy_above_hull_meV_per_atom": 0, "magnetic_order": "none"}, "notes_on_the_results": {"notes": ["The least direct gap is only 1.13 eV in r²SCAN+rVV10, whose gaps are usually too narrow, so the electronic permittivity and the figures that grow with it may be too large. In our tests r²SCAN's ε∞ was 7% above measurement in GaAs, but 29% in Cu₂O, whose band edge has d states.", "Of the 1.94 that the ions add to the mean permittivity, 0.39 comes from the vibration at 63 cm⁻¹ (kinetic energy 68% Se and 29% Cl), 0.27 from that at 327 cm⁻¹ (74% Cl and 26% Nb) and 0.24 from that at 173 cm⁻¹ (77% Cl and 16% Nb). The polar vibrations' mean frequency, weighted by what each adds and taken over inverse squares, is 119 cm⁻¹.", "The lowest optical vibration's kinetic energy is 68% Se, 18% Nb and 15% Cl, and the highest one's 53% Nb and 45% Cl.", "The structure's symmetry forbids piezoelectricity.", "The remaining notes are on the crystal's structure and ground state.", "At its size, the gap in r²SCAN+rVV10 is typically 20 to 40% too narrow, by our tests, and can be under half the real one."]}, "run_times": {"this_property": ["r²SCAN+rVV10 finite-difference Γ-point phonons with their ground state (20 atoms, 48 k-points): 4.8 min on 16 vCPUs (Intel Xeon).", "r²SCAN DFPT permittivity and Born charges with their ground state (20 atoms, 48 k-points, further k-points of its own for the field's response): 44 s on 16 vCPUs (AMD EPYC).", "Together these used 88 vCPU-minutes."]}}